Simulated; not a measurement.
{"series": "Ions by the loss of SMe from Sb(SMe)X2, in the gas", "what_changes": "the ligand X", "about": "These values are gathered from the members' own records, and the series may have further members that aren't given here. A pair of members is compared in the methods that have both. The methods disagree on it if two put it in opposite orders, each by more than any stated margin, and it's otherwise too close to tell if one is within that margin. Signs are counted likewise. A percentage is null where the mean size is within the margin. Agreement between methods doesn't show that they're right.", "quantities": [{"quantity": "the threshold at 0 K of dissociative attachment, with the electron on what is lost, in eV", "methods_and_checks": ["A threshold is the least energy that an electron has to bring for the parts at rest, with no barrier or resonance calculated, and a negative one means that the step gives out energy. Single points in PySCF, in a triple-zeta basis with diffuse functions (quadruple zeta for CCSD(T)), on ωB97X-D3(BJ) structures, with a shared spin–orbit shift and, unless the value is vertical, zero-point energy. A member may never have been made. Each ion has the lowest form that any start reached. Other isomers weren't searched for, and may lie lower. Thresholds of attachment aren't checked against measurements."], "members": [{"member": "e⁻ + SbH2(SMe) → SbH2 + SMe⁻ (X = H)", "ωB97M-V": 0.53, "PBE0-D3(BJ)": 0.66, "r²SCAN-D4": 0.57, "B2GP-PLYP-D3(BJ)": 0.62, "CCSD(T)": 0.53}, {"member": "e⁻ + SbMe2(SMe) → SbMe2 + SMe⁻ (X = Me)", "ωB97M-V": 0.72, "PBE0-D3(BJ)": 0.83, "r²SCAN-D4": 0.75, "B2GP-PLYP-D3(BJ)": 0.81, "CCSD(T)": 0.74}, {"member": "e⁻ + SbCl2(SMe) → SbCl2 + SMe⁻ (X = Cl)", "ωB97M-V": 0.69, "PBE0-D3(BJ)": 0.82, "r²SCAN-D4": 0.76, "B2GP-PLYP-D3(BJ)": 0.81, "CCSD(T)": 0.73}], "agreement": {"margin": 0.05, "all methods": {"on_each_member's_sign": {"agree": 3, "disagree": 0}, "on_each_pair's_order": {"agree": 2, "disagree": 0, "too_close_to_tell": 1}}, "PBE0-D3(BJ) against ωB97M-V": {"on_each_member's_sign": {"agree": 3, "disagree": 0}, "on_each_pair's_order": {"agree": 2, "disagree": 0, "too_close_to_tell": 1}, "mean_difference": 0.123, "mean_absolute_difference_as_percent_of_the_mean_size": 19.1, "mean_absolute_difference_in_changes_between_members_as_percent_of_their_mean_size": 10.5}, "r²SCAN-D4 against ωB97M-V": {"on_each_member's_sign": {"agree": 3, "disagree": 0}, "on_each_pair's_order": {"agree": 2, "disagree": 0, "too_close_to_tell": 1}, "mean_difference": 0.0467, "mean_absolute_difference_as_percent_of_the_mean_size": 7.2, "mean_absolute_difference_in_changes_between_members_as_percent_of_their_mean_size": 21.1}, "B2GP-PLYP-D3(BJ) against ωB97M-V": {"on_each_member's_sign": {"agree": 3, "disagree": 0}, "on_each_pair's_order": {"agree": 2, "disagree": 0, "too_close_to_tell": 1}, "mean_difference": 0.1, "mean_absolute_difference_as_percent_of_the_mean_size": 15.5, "mean_absolute_difference_in_changes_between_members_as_percent_of_their_mean_size": 15.8}, "CCSD(T) against ωB97M-V": {"on_each_member's_sign": {"agree": 3, "disagree": 0}, "on_each_pair's_order": {"agree": 2, "disagree": 0, "too_close_to_tell": 1}, "mean_difference": 0.02, "mean_absolute_difference_as_percent_of_the_mean_size": 3.1, "mean_absolute_difference_in_changes_between_members_as_percent_of_their_mean_size": 21.1}}}, {"quantity": "the threshold at 0 K of dissociative ionisation, in eV", "methods_and_checks": ["A threshold is the least energy that an electron has to bring for the parts at rest, with no barrier or resonance calculated, and a negative one means that the step gives out energy. Single points in PySCF, in a triple-zeta basis with diffuse functions (quadruple zeta for CCSD(T)), on ωB97X-D3(BJ) structures, with a shared spin–orbit shift and, unless the value is vertical, zero-point energy. A member may never have been made. Each ion has the lowest form that any start reached. Other isomers weren't searched for, and may lie lower. The check that follows covers only the members that are marked as within it. On 16 measured thresholds of dissociative ionisation (of halomethanes, three hydrides and three carbonyls), ωB97M-V is off by a mean of 0.25 eV (2.1%), which passes the limit of 3% that was set beforehand, as do its trends."], "members": [{"member": "e⁻ + SbH2(SMe) → SbH2⁺ + SMe + 2 e⁻ (X = H)", "ωB97M-V": 10.96, "PBE0-D3(BJ)": 11.09, "r²SCAN-D4": 11.15, "B2GP-PLYP-D3(BJ)": 10.95, "CCSD(T)": 10.93}, {"member": "e⁻ + SbMe2(SMe) → SbMe2⁺ + SMe + 2 e⁻ (X = Me)", "ωB97M-V": 9.99, "PBE0-D3(BJ)": 10.04, "r²SCAN-D4": 10.06, "B2GP-PLYP-D3(BJ)": 10.01, "CCSD(T)": 10.03}, {"member": "e⁻ + SbCl2(SMe) → SbCl2⁺ + SMe + 2 e⁻ (X = Cl)", "ωB97M-V": 10.82, "PBE0-D3(BJ)": 10.84, "r²SCAN-D4": 10.79, "B2GP-PLYP-D3(BJ)": 10.81, "CCSD(T)": 10.81}], "agreement": {"margin": 0.05, "all methods": {"on_each_member's_sign": {"agree": 3, "disagree": 0}, "on_each_pair's_order": {"agree": 3, "disagree": 0}}, "PBE0-D3(BJ) against ωB97M-V": {"on_each_member's_sign": {"agree": 3, "disagree": 0}, "on_each_pair's_order": {"agree": 3, "disagree": 0}, "mean_difference": 0.0667, "mean_absolute_difference_as_percent_of_the_mean_size": 0.6, "mean_absolute_difference_in_changes_between_members_as_percent_of_their_mean_size": 11.3}, "r²SCAN-D4 against ωB97M-V": {"on_each_member's_sign": {"agree": 3, "disagree": 0}, "on_each_pair's_order": {"agree": 3, "disagree": 0}, "mean_difference": 0.0767, "mean_absolute_difference_as_percent_of_the_mean_size": 0.9, "mean_absolute_difference_in_changes_between_members_as_percent_of_their_mean_size": 22.7}, "B2GP-PLYP-D3(BJ) against ωB97M-V": {"on_each_member's_sign": {"agree": 3, "disagree": 0}, "on_each_pair's_order": {"agree": 3, "disagree": 0}, "mean_difference": 0.0, "mean_absolute_difference_as_percent_of_the_mean_size": 0.1, "mean_absolute_difference_in_changes_between_members_as_percent_of_their_mean_size": 3.1}, "CCSD(T) against ωB97M-V": {"on_each_member's_sign": {"agree": 3, "disagree": 0}, "on_each_pair's_order": {"agree": 3, "disagree": 0}, "mean_difference": 0.0, "mean_absolute_difference_as_percent_of_the_mean_size": 0.3, "mean_absolute_difference_in_changes_between_members_as_percent_of_their_mean_size": 7.2}}}, {"quantity": "the threshold at 0 K of dissociative attachment, with the electron on what remains, in eV", "methods_and_checks": ["A threshold is the least energy that an electron has to bring for the parts at rest, with no barrier or resonance calculated, and a negative one means that the step gives out energy. Single points in PySCF, in a triple-zeta basis with diffuse functions (quadruple zeta for CCSD(T)), on ωB97X-D3(BJ) structures, with a shared spin–orbit shift and, unless the value is vertical, zero-point energy. A member may never have been made. Each ion has the lowest form that any start reached. Other isomers weren't searched for, and may lie lower. Thresholds of attachment aren't checked against measurements."], "members": [{"member": "e⁻ + SbH2(SMe) → SbH2⁻ + SMe (X = H)", "ωB97M-V": 1.01, "PBE0-D3(BJ)": 1.05, "r²SCAN-D4": 0.99, "B2GP-PLYP-D3(BJ)": 1.1, "CCSD(T)": 1.0}, {"member": "e⁻ + SbMe2(SMe) → SbMe2⁻ + SMe (X = Me)", "ωB97M-V": 1.67, "PBE0-D3(BJ)": 1.74, "r²SCAN-D4": 1.69, "B2GP-PLYP-D3(BJ)": 1.73, "CCSD(T)": 1.64}, {"member": "e⁻ + SbCl2(SMe) → SbCl2⁻ + SMe (X = Cl)", "note": "The methods disagree on the spin of SbCl2⁻: the triplet is lower in PBE0-D3(BJ) and r²SCAN-D4, by up to 0.10 eV. The relaxed SbCl2⁻ is taken as the singlet in every method.", "ωB97M-V": 0.61, "PBE0-D3(BJ)": 0.72, "r²SCAN-D4": 0.73, "B2GP-PLYP-D3(BJ)": 0.71, "CCSD(T)": 0.64}], "agreement": {"margin": 0.05, "all methods": {"on_each_member's_sign": {"agree": 3, "disagree": 0}, "on_each_pair's_order": {"agree": 3, "disagree": 0}}, "PBE0-D3(BJ) against ωB97M-V": {"on_each_member's_sign": {"agree": 3, "disagree": 0}, "on_each_pair's_order": {"agree": 3, "disagree": 0}, "mean_difference": 0.0733, "mean_absolute_difference_as_percent_of_the_mean_size": 6.7, "mean_absolute_difference_in_changes_between_members_as_percent_of_their_mean_size": 6.6}, "r²SCAN-D4 against ωB97M-V": {"on_each_member's_sign": {"agree": 3, "disagree": 0}, "on_each_pair's_order": {"agree": 3, "disagree": 0}, "mean_difference": 0.04, "mean_absolute_difference_as_percent_of_the_mean_size": 4.9, "mean_absolute_difference_in_changes_between_members_as_percent_of_their_mean_size": 13.2}, "B2GP-PLYP-D3(BJ) against ωB97M-V": {"on_each_member's_sign": {"agree": 3, "disagree": 0}, "on_each_pair's_order": {"agree": 3, "disagree": 0}, "mean_difference": 0.0833, "mean_absolute_difference_as_percent_of_the_mean_size": 7.6, "mean_absolute_difference_in_changes_between_members_as_percent_of_their_mean_size": 3.8}, "CCSD(T) against ωB97M-V": {"on_each_member's_sign": {"agree": 3, "disagree": 0}, "on_each_pair's_order": {"agree": 3, "disagree": 0}, "mean_difference": -0.00333, "mean_absolute_difference_as_percent_of_the_mean_size": 2.1, "mean_absolute_difference_in_changes_between_members_as_percent_of_their_mean_size": 5.7}}}]}